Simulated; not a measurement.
{"formula": "YSb3O9", "space_group": "P2_1/m", "property": "relaxed structure and formation energy", "method": {"name": "r²SCAN", "program": "dft", "known_error": "On oxides and halides in our tests, it missed measured formation enthalpies by 0.07 eV per atom and volumes by 1% on average. Its competing phases and elements may have used any of our builds. Put on one zero, their energies agreed within 0.13 meV per atom in nine of ten, but about one magnetic run in fifty ended in another state."}, "notes": ["A learned potential took the relaxation's first steps, and DFT finished it. No distortion of lower symmetry was looked for, except any that an order of spins or orbitals brings, so the crystal may be unstable against one.", "The values with spin–orbit coupling rest on a further run, with no atom moved. All the others leave it out.", "The hull is built from a list of measured and predicted phases of these elements, in the same method. Most of those were relaxed by a learned potential and then loosely by DFT, which in a few left the potential's cell as it was.", "In our tests the cohesive energies of 22 transition metals missed by 0.4 eV per atom on average, and a compound carries its elements' errors in proportion.", "A label such as Sb1 counts that element's sites, in the structure's order.", "The formation energy is relative to hcp Y (ferromagnetic in r²SCAN, unlike the real metal; the moments lower that metal by about 40 meV per Y atom), rhombohedral Sb and O₂ molecules.", "The gap in r²SCAN is typically 20 to 30% too narrow, by our tests."], "caution": "Some of these results are doubtful; see the notes after them.", "values": {"formation_energy_eV_per_atom": -1.992, "energy_above_hull_meV_per_atom": 0, "cohesive_energy_eV_per_atom": 4.86, "band_gap_eV": 2.34, "gap_is_direct": false, "least_direct_gap_eV": 2.36, "density_g_per_cm3": 6.25, "volume_Å3_per_atom": 12.22, "magnetic_order": "none", "formation_energy_with_spin_orbit_eV_per_atom": -1.983, "band_gap_with_spin_orbit_eV": 2.34, "least_direct_gap_with_spin_orbit_eV": 2.36, "dimensions_of_bonding": 3, "is_polar": false, "nearest_neighbours_Å": {"Sb–O": 1.88, "Y–O": 2.3}, "neighbours": {"Y": "8 O at 2.30 to 2.49 Å", "Sb1 and Sb2": "6 O at 1.88 to 2.10 Å [SbO₆ octahedron, uneven bonds, angles 78 to 106°]", "O1 and O6": "2 Sb at 1.88 to 1.96 Å (141 to 142° apart)", "O2, O3 and O4": "2 Sb at 1.96 to 2.04 Å (129 to 142° apart) and 1 Y at 2.30 to 2.37 Å", "O5": "2 Sb at 2.06 and 2.10 Å (102° apart) and 2 Y at 2.37 and 2.49 Å"}, "shortest_distances_of_other_pairs_Å": {"Sb–Sb": 3.24, "Y–Sb": 3.4, "Y–Y": 3.87}, "lowest_mixture_of_other_formulas": [{"formula": "Sb2O5", "space_group": "C2/c", "share_of_atoms": 0.538, "formation_energy_eV_per_atom": -1.415}, {"formula": "YSbO4", "space_group": "P-1", "share_of_atoms": 0.462, "formation_energy_eV_per_atom": -2.629, "structure_is_from": "the Materials Project"}], "energy_above_that_mixture_meV_per_atom": -17}, "structure": {"cell": {"a": 5.32, "b": 7.409, "c": 8.081, "beta": 93.74}, "sites": [["Y", "2e", 0.0338, 0.25, 0.4347], ["Sb", "2a", 0, 0, 0], ["Sb", "4f", 0.4701, 0.0052, 0.6981], ["O", "2e", 0.1157, 0.25, 0.9844], ["O", "2e", 0.3375, 0.25, 0.6557], ["O", "2e", 0.4099, 0.25, 0.3097], ["O", "4f", 0.1444, 0.5615, 0.7797], ["O", "4f", 0.2632, 0.5408, 0.4719], ["O", "4f", 0.3227, 0.5661, 0.1135]], "relaxed_in": "r²SCAN", "before_relaxation": {"source": "a guess, made by putting other elements into another crystal's structure, and relaxing or resizing it with learned potentials", "space_group": "P2_1/m", "cell": {"a": 5.323, "b": 7.412, "c": 8.095, "beta": 93.83}, "sites": [["Y", "2e", 0.0339, 0.25, 0.4317], ["Sb", "2a", 0, 0, 0], ["Sb", "4f", 0.4698, 0.0057, 0.698], ["O", "2e", 0.1187, 0.25, 0.9884], ["O", "2e", 0.3336, 0.25, 0.656], ["O", "2e", 0.4102, 0.25, 0.309], ["O", "4f", 0.144, 0.5616, 0.7793], ["O", "4f", 0.2633, 0.541, 0.472], ["O", "4f", 0.3228, 0.5686, 0.1137]]}}, "notes_on_the_results": {"notes": ["Through its 8 O, Y shares edges with 2 Y and 6 Sb, and corners with 4 Sb. Through its 6 O, Sb1 shares corners with 2 Y and 6 Sb (Sb–O–Sb 129 to 142°). Through its 6 O, Sb2 shares edges with 3 Y and 1 Sb, and corners with 1 Y and 4 Sb (Sb–O–Sb 129 to 142°).", "Learned potentials relaxed some other structures of this formula and put them higher, and DFT didn't calculate them, so one may still be lower. The nearest is in space group Cmcm, and is estimated to lie about 25 meV per atom higher.", "The relaxed crystal is itself among the listed phases, one built by analogy with a form of YTa₃O₉.", "No moments survive from a start with parallel spins.", "The band gap is indirect, from a point near k = (0.22, 0.27, −0.36) to Γ. The least direct gap lies at Γ. Here k is in the reciprocal axes of the conventional cell."]}, "run_times": {"relaxation_and_ground_state": ["The learned potential PET-MAD, first guess at the structure, which DFT may not use (26 atoms): 9 s on 4 vCPUs (Intel Xeon).", "r²SCAN single point, 2 runs (26 atoms): 11 s (36 k-points, spin-polarised) and 18 s (126 k-points) on 16 vCPUs (AMD EPYC).", "r²SCAN single point (26 atoms, 24 k-points): 10 s on 4 vCPUs (AMD EPYC).", "r²SCAN relaxation (26 atoms, 36 k-points, 5 steps): 11 s on 16 vCPUs (AMD EPYC).", "r²SCAN single point with band energies, 2 runs (26 atoms, 36 k-points): 7 s (bands at 20 k-points) and 16 s (bands at 95 k-points) on 16 vCPUs (AMD EPYC).", "r²SCAN+SOC single point with band energies (26 atoms, 24 k-points, bands at 14 k-points): 26 s on 16 vCPUs (AMD EPYC).", "Together these used 25 vCPU-minutes."]}}